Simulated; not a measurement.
{"formula": "NbC", "space_group": "Fm-3m", "property": "the elastic constants, and the bulk, shear and Young's moduli", "method": {"name": "small strains, starting from the crystal as relaxed in AM05", "program": "VASP 6.6.1", "run_in": "AM05", "as_run": ["VASP strained the relaxed crystal, in AM05."], "in_general": "The cell is strained slightly along each independent direction, its atoms are relaxed, and the elastic constants are read from the stresses, in the ground state's own method and magnetic order. The moduli are Hill's means for a dense polycrystal at 0 K. They say how a perfect crystal gives at first, and nothing of when it yields or breaks. Our DFT code, VASP or ABINIT gives the forces and stresses, and our own scripts fit the constants to them. Outside our DFT code they also relax the atoms, and they correct VASP's stress for its cutoff."}, "notes": ["VASP strained the relaxed crystal, in AM05."], "structure": {"cell": {"a": 4.443}, "sites": [["Nb", "4a", 0, 0, 0], ["C", "4b", 0.5, 0.5, 0.5]], "relaxed_in": "AM05", "starting_structure": "a measured one from the Crystallography Open Database"}, "values": {"bulk_modulus_in_GPa": 324, "shear_modulus_in_GPa": 219, "Young's_modulus_in_GPa": 537}, "notes_on_the_results": {"notes": ["Elastic constants in GPa (atoms relaxed under strains of about 2%): C₁₁ = 727, C₁₂ = 123, C₄₄ = 177.", "A polycrystal, by Hill's mean: bulk modulus 324 GPa, shear modulus 219 GPa, Young's modulus 537 GPa, Poisson's ratio 0.22."]}, "run_times": {"this_calculation": ["The learned potential PET-OMat, finite-difference Hessian to precondition DFT's relaxation, 2 runs (2 atoms): 1 s each on 4 vCPUs (AMD EPYC).", "VASP, AM05 relaxation in a fixed cell for the elastic constants, 2 runs (2 atoms, 26×26×26 k-mesh, 1 step): 93 s to 1.8 min each on 16 vCPUs.", "Together these used 53 vCPU-minutes."]}}